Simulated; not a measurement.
{"formula": "FeTi3Sb2(PO4)6", "space_group": "R3", "property": "magnetic ground state among collinear orders", "method": {"name": "r²SCAN+U (U = 2.5 eV on Fe and 1.4 eV on Ti)", "program": "dft", "known_error": "On oxides and halides with a U in our tests, it told rightly whether a magnet has a net moment or is an antiferromagnet in 158 of 184, missed measured ordered moments by 0.3 μB on average, and gave an order to 10 of 11 that really have none. Its competing phases and elements may have used any of our builds. Put on one zero, their energies agreed within 0.13 meV per atom in nine of ten, but about one magnetic run in fifty ended in another state."}, "notes": ["The moments are spins alone, and a site's is that within a sphere whose radius is about 0.4 of its atom's shortest bond.", "A label such as Ti1 counts that element's sites, in the structure's order.", "The values with spin–orbit coupling rest on a further run, with no atom moved and the spins started along c. All the others leave it out.", "In our tests on oxides, the gap in r²SCAN with a U missed measured ones by 0.5 eV on average, and was about as often too wide as too narrow."], "caution": "Some of these results are doubtful; see the notes after them.", "values": {"magnetic_order": "ferromagnetic", "kind_of_order_is_decided_in_this_method": false, "net_moment_μB_per_formula_unit": 6.0, "magnetisation_T": 0.14, "site_moments_μB": {"Fe": 3.4, "Ti1": 0.75, "Ti2": 0.67, "O1": 0.03}, "with_spin_orbit": {"sizes_of_spin_moments_μB": {"Fe": 3.4, "Ti": {"from": 0.02, "to": 0.75}}, "net_spin_moment_μB_per_formula_unit": 6.0}, "without_it_on_the_same_k_points": {"sizes_of_spin_moments_μB": {"Fe": 3.4, "Ti": {"from": 0.02, "to": 0.75}}, "net_spin_moment_μB_per_formula_unit": 6.0}, "list_of_orders": [{"order": "parallel spins", "energy_meV_per_magnetic_atom": 0}, {"order": "spins opposed in none of the Fe–Ti1 pairs at 4.28 Å, 1/3 of the Ti1–Ti2 pairs at 4.95 Å and 2/3 of the Fe–Ti1 pairs at 6.00 Å", "energy_meV_per_magnetic_atom": 0.2}, {"order": "spins opposed in none of the Fe–Ti1 pairs at 4.28 Å, none of the Ti1–Ti2 pairs at 4.95 Å and all of the Fe–Ti1 pairs at 6.00 Å", "energy_meV_per_magnetic_atom": 0.2}, {"order": "spins opposed in all of the Fe–Ti1 pairs at 4.28 Å, 1/3 of the Ti1–Ti2 pairs at 4.95 Å and 2/3 of the Fe–Ti1 pairs at 6.00 Å", "energy_meV_per_magnetic_atom": 0.6}]}, "structure": {"cell": {"a": 8.501, "c": 23.184}, "sites": [["Fe", "3a", 0, 0, 0.0158], ["Ti", "3a", 0, 0, 0.2004], ["Ti", "3a", 0, 0, 0.5046], ["Ti", "3a", 0, 0, 0.7006], ["Sb", "3a", 0, 0, 0.3749], ["Sb", "3a", 0, 0, 0.8855], ["P", "9b", 0.036, 0.3728, 0.7631], ["P", "9b", 0.0452, 0.6686, 0.265], ["O", "9b", 0.084, 0.2477, 0.0462], ["O", "9b", 0.0512, 0.2047, 0.749], ["O", "9b", -0.0067, 0.8128, 0.2577], ["O", "9b", 0.1286, 0.4537, 0.8199], ["O", "9b", 0.1665, 0.706, 0.3174], ["O", "9b", 0.1206, 0.6382, 0.2093], ["O", "9b", 0.1885, 0.7207, 0.6086], ["O", "9b", 0.1433, 0.5117, 0.1032]], "relaxed_in": "r²SCAN+U (U = 2.5 eV on Fe and 1.4 eV on Ti)", "starting_structure": "a calculated one from the Materials Project"}, "ground_state": {"method": "r²SCAN+U", "program": "dft", "energy_above_hull_meV_per_atom": 66}, "notes_on_the_results": {"notes": ["By their coarse meshes of k-points, the list's energies can be several meV off.", "The lowest orders that were compared lie within 1 meV per magnetic atom of each other, so in this method the crystal would order only below about 10 K, if at all, unless other pairs of spins couple more strongly.", "The crystal's relaxation moved far from the starting structure.", "The magnetic order is undecided, since the lowest states are too close to rank with confidence. One of them has opposed spins and no net moment, and the values are for another.", "This is the lowest state found from ten collinear starts. The list's distances and energies, per magnetic atom, are from rougher runs with fewer k-points, on the structure relaxed from parallel spins. With the full k-points, and relaxed only where that promised a gain, the best other state lies 0.2 meV per magnetic atom higher. The list leaves out further states, from +0.4 up. The atoms that count as magnetic here are all of the Fe and 2/3 of the Ti.", "The electrons with a U may settle in several states, and this is the lowest that a search found in this cell."]}}